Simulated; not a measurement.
{"formula": "Sc4Ti2Ga3N3", "space_group": "C2/c", "property": "relaxed structure and formation energy", "method": {"name": "r²SCAN", "program": "dft", "known_error": "On compounds other than oxides and halides in our tests, it missed measured formation enthalpies by 0.06 eV per atom and volumes by 1.6% on average. Its competing phases and elements may have used any of our builds. Put on one zero, their energies agreed within 0.13 meV per atom in nine of ten, but about one magnetic run in fifty ended in another state."}, "notes": ["A learned potential took the relaxation's first steps, and DFT finished it. No distortion of lower symmetry was looked for, except any that an order of spins or orbitals brings, so the crystal may be unstable against one.", "The hull is built from a list of measured and predicted phases of these elements, in the same method. Most of those were relaxed by a learned potential and then loosely by DFT, which in a few left the potential's cell as it was.", "In our tests the cohesive energies of 22 transition metals missed by 0.4 eV per atom on average, and a compound carries its elements' errors in proportion.", "The states at the Fermi level are averaged over about 0.1 eV.", "A label such as Sc1 counts that element's sites, in the structure's order.", "Our list of phases has no other structure of this formula, so none was compared."], "structure": {"cell": {"a": 9.481, "b": 5.481, "c": 13.915, "beta": 103.24}, "sites": [["Sc", "8f", 0.1142, 0.0797, 0.0923], ["Sc", "8f", 0.2172, 0.0856, 0.4078], ["Ti", "8f", 0.0589, 0.4147, 0.9223], ["Ga", "4e", 0, 0.867, 0.25], ["Ga", "8f", 0.1419, 0.4413, 0.2492], ["N", "4c", 0.25, 0.25, 0], ["N", "8f", 0.081, 0.2572, 0.5]], "relaxed_in": "r²SCAN", "before_relaxation": {"source": "a calculated one from the Open Quantum Materials Database", "space_group": "C2/c", "cell": {"a": 9.469, "b": 5.473, "c": 14.001, "beta": 103.13}, "sites": [["Sc", "8f", 0.1139, 0.0802, 0.0914], ["Sc", "8f", 0.218, 0.0851, 0.4086], ["Ti", "8f", 0.0586, 0.4153, 0.922], ["Ga", "4e", 0, 0.8726, 0.25], ["Ga", "8f", 0.1444, 0.4381, 0.2494], ["N", "4c", 0.25, 0.25, 0], ["N", "8f", 0.0815, 0.2555, 0.5]]}}, "values": {"formation_energy_eV_per_atom": -1.35, "energy_above_hull_meV_per_atom": 46, "cohesive_energy_eV_per_atom": 5.38, "band_gap_eV": 0.0, "states_at_fermi_level_per_eV_per_atom": 0.47, "unenhanced_sommerfeld_coefficient_mJ_per_K2_per_mol_of_atoms": 1.11, "density_g_per_cm3": 4.97, "volume_Å3_per_atom": 14.67, "magnetic_order": "none", "dimensions_of_bonding": 3, "is_polar": false, "nearest_neighbours_Å": {"Ti–N": 2.08, "Sc–N": 2.22, "Ga–Ga": 2.69}, "neighbours": {"Sc1 and Sc2": "3 N at 2.22 to 2.23 Å, 3 Ga at 2.90 to 2.92 Å, 4 Ti at 2.95 to 3.20 Å and 5 Sc at 3.08 to 3.20 Å", "Ti": "3 N (2 at 2.08 and 1 at 2.09 Å), 3 Ga (2 at 2.80 and 1 at 2.81 Å), 1 Ti at 2.81 Å and 8 Sc (2 at 2.95, 4 at 3.15 and 2 at 3.20 Å)", "Ga1 and Ga2": "2 Ga at 2.69 to 2.70 Å, 2 Ti at 2.80 to 2.81 Å and 4 Sc at 2.90 to 2.92 Å", "N1": "2 Ti at 2.09 Å and 4 Sc at 2.22 Å [NTi₂Sc₄ octahedron, angles 86 to 94°]", "N2": "2 Ti at 2.08 Å and 4 Sc (2 at 2.22 and 2 at 2.23 Å) [NTi₂Sc₄ octahedron, angles 85 to 96°]"}, "lowest_mixture_of_other_formulas": [{"formula": "ScGa", "space_group": "Cmcm", "share_of_atoms": 0.333, "formation_energy_eV_per_atom": -0.683, "structure_is_from": "the Materials Project"}, {"formula": "ScN", "space_group": "Fm-3m", "share_of_atoms": 0.333, "formation_energy_eV_per_atom": -2.18, "structure_is_from": "the Materials Project"}, {"formula": "Ti2GaN", "space_group": "P6_3/mmc", "share_of_atoms": 0.333, "formation_energy_eV_per_atom": -1.325, "structure_is_from": "the Materials Project"}], "energy_above_that_mixture_meV_per_atom": 46}, "notes_on_the_results": {"notes": ["Through its 3 N, each Sc shares edges with 2 Sc and 1 Ti, and corners with 5 Sc (Sc–N–Sc 90 to 180°) and 4 Ti. Through its 3 N, Ti shares edges with 2 Sc and 1 Ti, and corners with 8 Sc and 1 Ti (Ti–N–Ti 180°). That count leaves out Ga.", "The formation energy is relative to hcp Sc (ferromagnetic in r²SCAN, unlike the real metal; the moments lower that metal by about 40 meV per Sc atom), ω-Ti (lower in r²SCAN than its usual form), α-Ga and N₂ molecules.", "No lower state came from starting with parallel or opposed spins."]}, "run_times": {"relaxation_and_ground_state": ["The learned potential PET-MAD, first guess at the structure, which DFT may not use (24 atoms): 10 s on 4 vCPUs (AMD EPYC).", "r²SCAN single point (24 atoms, 30 k-points, spin-polarised): 40 s on 4 vCPUs (Intel Xeon).", "r²SCAN single point, 12 runs: from 5 s (24 atoms, 90 k-points, light settings) to 84 s (48 atoms, 60 k-points, spin-polarised, light settings) on 16 vCPUs, summing to 5.5 min.", "r²SCAN relaxation (24 atoms, 120 k-points, 5 steps): 37 s on 16 vCPUs (Intel Xeon).", "r²SCAN single point with band energies (24 atoms, 147 k-points, bands at 164 k-points): 74 s on 16 vCPUs (Intel Xeon).", "Together these used 2.0 vCPU-hours."]}}